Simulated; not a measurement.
{"formula": "CeAg3Br7", "space_group": "Cm", "property": "electric field gradients and quadrupole couplings", "method": {"name": "r²SCAN+rVV10", "program": "dft", "known_error": "In our tests on 74 crystals, 83 quadrupole couplings of various elements lay typically 10% from the measured ones, and within 25% four times in five, though small ones can be far off."}, "notes": ["The gradients are for atoms at rest. Vzz is the tensor's principal value of largest size. A coupling is the size of eQVzz/h, for the isotope's tabulated quadrupole moment Q (Stone, IAEA, INDC(NDS)-0833, 2021). A site's number counts its element's sites in the structure's order.", "Spin–orbit coupling is left out, which can move the gradients at and beside Ce. In our tests it moved some heavy elements' by next to nothing, and Bi's in Bi₂Se₃ by over half.", "The remaining notes are on the crystal's structure and ground state.", "r²SCAN leaves the 4f electron of trivalent Ce at the Fermi level, which can make an insulator a metal. A partly filled 4f shell has several states in r²SCAN, and a calculation can end in one that is up to 0.1 eV per atom above the lowest.", "r²SCAN+rVV10 puts Cu's and Ag's filled d levels too high, so such a compound's gap is typically 1 to 2 eV too narrow, and can close."], "caution": "Some of these results are doubtful; see the notes after them.", "values": {"sites": {"Ag1": {"Vzz_1e21_V_per_m2": -2.59, "asymmetry": 0.2}, "Ag2": {"Vzz_1e21_V_per_m2": -7.33, "asymmetry": 0.51}, "Ce": {"Vzz_1e21_V_per_m2": null}, "Br1": {"Vzz_1e21_V_per_m2": 13.7, "asymmetry": 0.28, "Vzz_axis": "at 26° to its shortest bond (to Ce)", "isotope": "79Br", "quadrupole_coupling_size_MHz": 102, "highest_NQR_line_MHz": 51.7}, "Br2": {"Vzz_1e21_V_per_m2": -18.2, "asymmetry": 0.91, "Vzz_axis": "at 83° to its shortest bond (to Ag)", "isotope": "79Br", "quadrupole_coupling_size_MHz": 136, "highest_NQR_line_MHz": 76.7}, "Br3": {"Vzz_1e21_V_per_m2": -24.5, "asymmetry": 0.16, "Vzz_axis": "at 84° to its shortest bond (to Ag)", "isotope": "79Br", "quadrupole_coupling_size_MHz": 183, "highest_NQR_line_MHz": 91.9}, "Br4": {"Vzz_1e21_V_per_m2": 11.7, "asymmetry": 1.0, "isotope": "79Br", "quadrupole_coupling_size_MHz": 87.1, "highest_NQR_line_MHz": 50.3}, "Br5": {"Vzz_1e21_V_per_m2": -11.0, "asymmetry": 0.89, "Vzz_axis": "at 82° to its shortest bond (to Ag)", "isotope": "79Br", "quadrupole_coupling_size_MHz": 82.2, "highest_NQR_line_MHz": 46.2}}}, "structure": {"cell": {"a": 13.035, "b": 7.827, "c": 9.54, "beta": 134.17}, "sites": [["Ag", "2a", 0, 0, 0], ["Ag", "4b", 0.0245, 0.2817, 0.6055], ["Ce", "2a", 0.522, 0, 0.0988], ["Br", "2a", 0.4283, 0, 0.7315], ["Br", "2a", 0.5843, 0, 0.4547], ["Br", "2a", 0.9739, 0, 0.6966], ["Br", "4b", 0.2214, 0.2444, 0.2361], ["Br", "4b", 0.3218, 0.2596, 0.9584]], "relaxed_in": "r²SCAN+rVV10", "starting_structure": "a calculated one from the Alexandria database"}, "ground_state": {"method": "r²SCAN+rVV10", "program": "dft", "energy_above_hull_meV_per_atom": 79, "magnetic_order": "none"}, "notes_on_the_results": {"notes": ["In 10²¹ V/m², Vzz comes out as +4.57 (asymmetry 0.27) at Ce. That isn't given as a value, since the f shell may be partly filled, and this calculation can't be relied on for which of its orbitals are filled.", "By Löwdin's projections, Br1's p orbital along the axis of Vzz holds 1.71 electrons, and the two across it 1.84 each on average; Br2's p orbital along the axis of Vzz holds 1.89 electrons, and the two across it 1.76 each on average; Br3's p orbital along the axis of Vzz holds 1.96 electrons, and the two across it 1.80 each on average. These counts move charge from anions to cations, so they compare only between sites with like neighbours, and to about 0.03 electron. In our tests an imbalance of under 0.2 electron followed the gradient poorly.", "Where the asymmetry is near 1, Vzz's sign and axis say little.", "The remaining notes are on the crystal's structure and ground state.", "The crystal's relaxation moved far from the starting structure.", "Its Ce comes out tetravalent, with no moment, which is doubtful in a compound without N, O, F or Cl: in our tests Ce was trivalent in all 30 such compounds that had a gap and a measured structure, though most of their formulas ask for that. So the real crystal, if it exists, may have moments on Ce, and then a narrower gap or none, whatever the method's usual error."]}, "run_times": {"this_property": ["r²SCAN+rVV10 single point with electric field gradients (11 atoms, 108 k-points): 54 s on 16 vCPUs (Intel Xeon).", "r²SCAN+rVV10 single point (11 atoms, 108 k-points): 71 s on 16 vCPUs (Intel Xeon).", "Together these used 33 vCPU-minutes."]}}